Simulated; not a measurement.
{"formula": "NiS2F2", "space_group": "P-1", "property": "lattice thermal conductivity", "of": {"temperature_K": 300}, "method": {"name": "harmonic phonons by finite displacements in r²SCAN+rVV10", "program": "Our DFT code for the forces and phonopy 4.13 for the interpolation, with our own scripts for the force constants and sums", "known_error": "In our tests of r²SCAN, 11 of 136 crystals with a measured structure had an imaginary mode, and in 7 crystals whose lowest mode was at 20i to 73i cm⁻¹, VASP's lay within 9 cm⁻¹ of it."}, "notes": ["The electrons are smeared by 0.15 eV, which weakens any anomaly that comes from the Fermi surface.", "The k-points can move a metal's low modes far: in our tests a denser mesh raised one by half in one metal, and made a large imaginary one real in another.", "The spectrum is that of this magnetic state, and weak moments that the real metal lacks could hide an instability.", "Wavevectors q are in the reciprocal axes of the conventional cell.", "The remaining notes are on the crystal's structure and ground state.", "The crystal's structure is within 0.1 Å of space group C2/m.", "Without a U, r²SCAN+rVV10 can turn an insulating oxide or halide with moments into a metal.", "r²SCAN+rVV10 can give a metal moments that are too large, or that the real one lacks, and can choose the wrong order."], "caution": "Some of these results are doubtful; see the notes after them.", "values": {"conductivity_W_per_m_K": null}, "structure": {"cell": {"a": 2.992, "b": 4.761, "c": 5.444, "alpha": 96.33, "beta": 90.07, "gamma": 108.02}, "sites": [["Ni", "1a", 0, 0, 0], ["S", "2i", 0.0874, 0.1768, 0.6139], ["F", "2i", 0.3702, 0.7368, 0.8994]], "relaxed_in": "r²SCAN+rVV10", "starting_structure": "a calculated one from the Alexandria database"}, "ground_state": {"method": "r²SCAN+rVV10", "program": "our DFT code", "energy_above_hull_meV_per_atom": 193, "magnetic_order": "antiferromagnetic"}, "notes_on_the_results": {"notes": ["No conductivity was calculated, since the Boltzmann equation needs every phonon to be real.", "The imaginary modes weren't calculated again with more k-points, although too few can make one where the bands are steep.", "There are imaginary modes at 4 of the 12 wavevectors that were calculated. The lowest calculated mode is 190i cm⁻¹ at q = (1/2, 0, 0). It has 100% of its kinetic energy on S, and moves the atoms mostly along a. S moves furthest. So in r²SCAN the crystal would distort at 0 K, but that functional can invent such a mode in a magnetic metal. In our test it gave a stable ferromagnet (hcp Co) a mode of about 250i cm⁻¹ in two codes, where PBEsol has a real one at 266 cm⁻¹.", "The remaining notes are on the crystal's structure and ground state.", "The crystal's relaxation began in space group C2/m with 5 atoms in the primitive cell, and didn't keep that symmetry."]}, "run_times": {"this_property": ["Our DFT code, r²SCAN+rVV10 single point, 114 runs (spin-polarised): from 25 s (10 atoms, 720 k-points) to 2.5 min (20 atoms, 360 k-points) on 16 vCPUs (AMD EPYC), summing to 2.4 h.", "phonopy, phonon spectrum and thermal properties from given force constants (5 atoms): 2 s on 4 vCPUs (Intel Xeon).", "phonopy, phonon density of states from given force constants (5 atoms): 2 s on 4 vCPUs (Intel Xeon).", "Together these used 39 vCPU-hours."]}}